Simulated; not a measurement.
{"formula": "Zr6O", "space_group": "P-31m", "property": "electron–phonon coupling and superconductivity", "method": {"name": "Harmonic phonons and their coupling to the electrons by linear response in r²SCAN, without spin–orbit coupling, and then the isotropic Eliashberg equations, with an assumed μ* of 0.13, the conventional value (arXiv:cond-mat/9604124), which we take at the phonons' root mean square energy", "program": "dft", "known_error": "In our tests on 39 superconductors it gave 0.3 to 5.5 times the measured transition temperature, and typically 1.3 times, on 20 its λ was typically 1.5 times the value inferred from experiment, and a few metals that hardly superconduct, or don't, got transitions of up to 12 K."}, "notes": ["The mesh of phonons stands for a supercell 11 Å wide. The electrons' smearing of 0.4 eV, with which the phonons were calculated, can hide a weak charge-density wave. For the sums over the Fermi surface, the phonons and their coupling were interpolated onto a much denser mesh.", "A transition temperature of zero means that none was found down to 0.1 K.", "Our own script gets the gap at 0 K, which is Δ and not 2Δ, from the isotropic transition by Mitrović's fit, the coherence length from that gap, and the penetration depth from λ and the plasma energy, as means over directions for a crystal without defects."], "caution": "Some of these results are doubtful; see the notes after them.", "structure": {"cell": {"a": 5.649, "c": 5.183}, "sites": [["Zr", "6k", 0.3303, 0, 0.2535], ["O", "1a", 0, 0, 0]], "relaxed_in": "r²SCAN", "starting_structure": "a calculated one, made by putting other elements into a structure from the Materials Project or the Crystallography Open Database and relaxing it with the learned potential PET-OMat"}, "values": {"electron_phonon_coupling_lambda": 0.4, "lambda_by_the_element_that_moves": {"Zr": 0.39, "O": 0.02}, "three_lowest_branches_share_of_lambda_percent": 27, "most_strongly_coupled_share_of_the_zone_that_gives_half_of_lambda_percent": 38, "superconducting_temperature_K": 0.3, "superconducting_temperature_at_other_mu_star_K": {"0.10": 0.71, "0.16": 0}, "superconducting_temperature_anisotropic_K": 0.32, "superconducting_temperature_by_mcmillans_formula_K": 0.35, "superconducting_temperature_by_allen_and_dynes_formula_K": 0.35, "superconducting_gap_meV": 0.046, "london_penetration_depth_nm": 82, "coherence_length_nm": 1100, "sommerfeld_coefficient_with_phonon_enhancement_mJ_per_K2_per_mol_of_formula_units": 13, "states_of_both_spins_at_fermi_level_per_eV_per_atom": 0.57, "plasma_energy_eV": 2.9, "root_mean_square_fermi_speed_1e6_m_per_s": 0.34, "coupling_weighted_logarithmic_mean_phonon_energy_meV": 15, "coupling_weighted_root_mean_square_phonon_energy_meV": 19, "lambda_times_mean_square_phonon_energy_meV2": 140, "phonon_energy_below_which_half_of_lambda_lies_meV": 16, "highest_phonon_energy_meV": 50}, "ground_state": {"method": "r²SCAN", "program": "dft", "energy_above_hull_meV_per_atom": 15, "magnetic_order": "none"}, "notes_on_the_results": {"notes": ["The anisotropic transition temperature is from equations that let the gap vary over the Fermi surface, and follow the density of states away from the Fermi level. At a quarter of that temperature, the middle 90% of the states at the Fermi level have gaps of 0.027 to 0.058 meV, a spread of 66% of their mean. With a transition under 1 K, that spread is unsure, and isn't among the values.", "With an eighth of the points on the mesh for the Fermi surface, λ comes out within 1%, and the transition within 0.1 K. The full mesh's density of states is within 3% of the converged one. The phonons' own mesh wasn't refined. At q = (0, 0, 0.5) and q = (0.5, 0, 0.5) in the reciprocal axes of the cell that is given, where a distortion would double the primitive cell, the phonons are merely interpolated, so an instability there could be missed.", "The remaining notes are on the crystal's structure and ground state.", "The crystal lies 15 meV per atom above another structure of this formula, one built by analogy with a form of Ti₆O, in space group P-31c."]}, "run_times": {"this_property": ["r²SCAN single point, 2 runs (7 atoms): 3 s (80 k-points) and 14 s (768 k-points) on 4 vCPUs (Intel Xeon).", "r²SCAN relaxation (7 atoms, 7×7×7 k-mesh, 4 steps): 10 s on 4 vCPUs (Intel Xeon).", "r²SCAN DFPT electron–phonon coupling with its ground state, Boltzmann resistivity and Eliashberg equations (7 atoms, 324 k-points, 12-point q-mesh, 6,144-point fine k- and q-mesh): 12 min on 60 vCPUs (Intel Xeon).", "Together these used 13 vCPU-hours."]}}